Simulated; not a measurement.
{"formula": "Ti2MnRu", "space_group": "Fm-3m", "property": "magnetic ground state among collinear orders", "method": {"name": "r²SCAN", "program": "dft", "known_error": "On metals of V to Ni other than oxides and halides in our tests, it told rightly whether a magnet has a net moment or is an antiferromagnet in 82 of 96, made strong magnets' net moments 14% too large on average, and gave moments to 13 of 22 that have no magnetic order. Its competing phases and elements may have used any of our builds. Put on one zero, their energies agreed within 0.13 meV per atom in nine of ten, but about one magnetic run in fifty ended in another state."}, "notes": ["The moments are spins alone, and a site's is that within a sphere whose radius is about 0.4 of its atom's shortest bond.", "Moments that are too large can reverse the polarisation's sign, as they do in iron.", "In our tests r²SCAN made most magnetic metals' net moments too large, a few by over half. A weak moment can be several times too large, and even a large one may not be real."], "caution": "Some of these results are doubtful; see the notes after them.", "structure": {"cell": {"a": 6.071}, "sites": [["Ti", "8c", 0.25, 0.25, 0.25], ["Mn", "4a", 0, 0, 0], ["Ru", "4b", 0.5, 0.5, 0.5]], "relaxed_in": "r²SCAN", "starting_structure": "a calculated one from the Materials Project"}, "values": {"magnetic_order": "ferromagnetic", "kind_of_order_is_decided_in_this_method": true, "net_moment_μB_per_formula_unit": 0.63, "magnetisation_T": 0.13, "site_moments_μB": {"Ti": -0.5, "Mn": 1.71, "Ru": 0.24}, "spin_polarisation_at_fermi_level_percent": -70, "list_of_orders": [{"order": "parallel spins on Mn with Ti opposed", "energy_meV_per_magnetic_atom": 0}, {"order": "spins opposed in 1/4 of the Mn–Mn pairs at 4.30 Å and half at 6.08 Å", "energy_meV_per_magnetic_atom": 64}, {"order": "spins opposed in 2/3 of the Mn–Mn pairs at 4.30 Å and 1/3 at 6.08 Å (0.7 μB on Mn)", "energy_meV_per_magnetic_atom": 104}, {"order": "spins opposed in half of the Mn–Mn pairs at 4.30 Å and all at 6.08 Å (0.8 μB on Mn)", "energy_meV_per_magnetic_atom": 106}]}, "ground_state": {"method": "r²SCAN", "program": "dft", "energy_above_hull_meV_per_atom": 27}, "notes_on_the_results": {"notes": ["By their coarse meshes of k-points, the list's energies can be several meV off.", "The polarisation is averaged over about 0.1 eV, and is negative since it favours the minority spin.", "Another structure of this formula, one from OQMD in space group P4/mmm, lies 24 meV per atom below the crystal.", "The opposed moments on Ti are too small to count in the order's name, and over 0.5 μB they would make it ferrimagnetic.", "This is the lowest state found from ten collinear starts. The list's distances and energies, per Mn, are from rougher runs with fewer k-points, on the structure relaxed from parallel spins. With the two compared states relaxed and with the full k-points, the best other state of short period (spins opposed in half of the pairs at 4.30 Å and all at 6.08 Å) lies 94 meV per Mn higher. An order that turns over less often, as with two layers up and two down, or unevenly, as with one spin in four, lies closer to parallel spins, at +50 meV per Mn with the full k-points, but isn't counted as the best other state. The list leaves out further states, from +108 up."]}}